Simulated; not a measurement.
{"formula": "ZnSnSbP", "space_group": "I2_12_12_1", "property": "piezoelectric response", "method": {"name": "r²SCAN+rVV10, from the Berry phases and stresses of strained cells, the Born charges and the vibrations at Γ, at 0 K, with the response to a field in r²SCAN", "program": "dft", "known_error": "In our tests of r²SCAN on three crystals like wurtzite, d₃₃ was 2 to 20% from the measured one, and a soft crystal's coefficients, or those whose electrons' and atoms' parts largely cancel, can be much further off."}, "notes": ["The coefficients are the independent ones of one domain, in Voigt's notation, with x along a and y in the plane of a and b. e is for a held strain, and d for a free crystal. Both change sign in the inverted crystal.", "The values leave out spin–orbit coupling.", "The remaining notes are on the crystal's structure and ground state.", "The ground state's two gaps alone don't show whether spin–orbit coupling has inverted the bands.", "With spin–orbit coupling a gap in r²SCAN+rVV10 is usually too narrow, unless the bands are inverted, so it needn't be nearer the real one than the gap without."], "caution": "Some of these results are doubtful; see the notes after them.", "structure": {"cell": {"a": 5.919, "b": 5.958, "c": 12.005}, "sites": [["Zn", "4c", 0, 0.25, 0.1041], ["Sn", "4c", 0, 0.25, 0.6178], ["Sb", "4a", 0.2104, 0, 0.25], ["P", "4b", 0.25, 0.487, 0]], "relaxed_in": "r²SCAN+rVV10", "starting_structure": "a calculated one from the Open Quantum Materials Database"}, "values": {"largest_longitudinal_e_C_per_m2": null, "largest_longitudinal_d_pC_per_N": null, "largest_shear_d_pC_per_N": null, "size_of_hydrostatic_d_pC_per_N": null, "largest_longitudinal_g_mV_m_per_N": null, "largest_thickness_coupling_k2_percent": null, "largest_shear_thickness_coupling_k2_percent": null, "largest_clamped_film_e31f_C_per_m2": null, "largest_harvesting_figure_GPa": null, "e_C_per_m2": null, "d_pC_per_N": null}, "ground_state": {"method": "r²SCAN+rVV10", "program": "dft", "energy_above_hull_meV_per_atom": 56, "magnetic_order": "none"}, "notes_on_the_results": {"notes": ["Those differ slightly, which adds to the error of any difference between the runs, and can by itself fail a check.", "The numbers that follow are only as calculated, and are too unsure to count as results. In r²SCAN+rVV10 the least direct gap is only 0.16 eV, under our limit of 0.3 eV, below which the response to a field may not be converged.", "Piezoelectric stress coefficients, with x along a and y in the plane of a and b: e₁₄ = 0.11, e₂₅ = 0.12 and e₃₆ = 0.05 C/m². Strain coefficients, for a free crystal, as calculated but too unsure to count: d₁₄ = 2.5, d₂₅ = 3.1 and d₃₆ = 1.2 pC/N.", "Elastic constants, with the atoms free and no field: C₁₁ = 88.9, C₁₂ = 47.3, C₁₃ = 45.1, C₂₂ = 90.4, C₂₃ = 44.9, C₃₃ = 92.3, C₄₄ = 41.4, C₅₅ = 40.5 and C₆₆ = 45.6 GPa.", "The longitudinal e is largest in size along (x, y, z) = (0.58, 0.58, 0.58), at +0.11 C/m². Of that, +0.68 comes from the electrons with the atoms held, and −0.57 from the atoms' shifts.", "A plate's most nearly longitudinal thickness vibration has a coupling k² of up to 0.1%, with the plate's normal along (x, y, z) = (0.57, 0.57, 0.58). Along it, the static permittivity with the cell held is 17.0, and the stiffness against stretching is 117 GPa. A shear thickness vibration's k² is up to 0.2%, with the normal along (x, y, z) = (0.71, 0.71, 0.00). Its motion is along (x, y, z) = (0.00, 0.00, 1.00), with an e of 0.11 C/m² in size and a stiffness at zero field of 41.0 GPa. The static permittivity along that normal is 17.3.", "In a film that its substrate holds in the plane, the transverse coefficient e₃₁,f, which is the charge on its faces for a stretch in the plane, is up to 0.12 C/m² in size, with the film's normal along b. With that normal, e₃₁,f is −0.12 C/m² for a stretch along (x, y, z) = (0.71, 0.00, −0.71), against +0.12 for one across that. Of the −0.12, −0.58 comes from the electrons with the atoms held, and +0.46 from the atoms' shifts, to which the vibration at 298 cm⁻¹ (79% P and 12% Sn, by kinetic energy) gives +0.32. The harvesting figure e₃₁,f²/ε is up to 0.10 GPa, with the normal along b, where the film's relative permittivity is 17.4.", "In size, the largest longitudinal d is 1.3 pC/N, along (x, y, z) = (0.58, 0.58, 0.58). The largest voltage coefficient g of a plate with electrodes on its faces, which is d over the free crystal's permittivity, both along its normal, is 8.7 mV m/N, along (x, y, z) = (0.57, 0.57, 0.58). The largest shear coefficient of any cut is 3.1 pC/N in size, with the field along b, and the shear in the plane normal to the field. The crystal isn't polar, so an equal pressure on all sides gives no polarisation.", "The electrons' and the atoms' parts largely cancel, so e and the figures that follow from it are rough.", "A run warned that its k-mesh is coarse for the Berry phase, since the states at two neighbouring points overlap by only 0.74. So e and the figures that follow from it may be off, by an amount that we haven't tested.", "The remaining notes are on the crystal's structure and ground state.", "In r²SCAN+rVV10, a gap as narrow as this crystal's is often half the real one, or less."]}, "run_times": {"this_property": ["r²SCAN+rVV10 finite-difference Γ-point phonons with their ground state (8 atoms, 200 k-points): 82 s on 16 vCPUs (AMD EPYC).", "r²SCAN DFPT permittivity and Born charges with their ground state (8 atoms, 200 k-points, 1,600-point k-mesh for the density and further k-points of its own for the field's response): 2.2 min on 16 vCPUs (AMD EPYC).", "r²SCAN+rVV10 single point with Berry-phase polarisation, 5 runs (8 atoms, 8×8×8 k-mesh): 10 to 18 s each on 16 vCPUs (AMD EPYC), summing to 75 s.", "r²SCAN+rVV10 single point with Berry-phase polarisation, 2 runs (8 atoms, 8×8×8 k-mesh): 63 to 68 s each on 16 vCPUs (AMD EPYC).", "Together these used 1.9 vCPU-hours."]}}